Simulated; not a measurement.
{"material": "amorphous Si₅₆Al₂₄B₂₀ oxynitride with 49% N", "nominal_atomic_percent": {"Al": 9.88, "B": 8.23, "N": 28.83, "O": 30.01, "Si": 23.05}, "how_its_cells_were_made": "The learned potential PET-MAD-S 1.6 cooled 6 melts of about 99 atoms (starting temperature 4200 to 4500 K) at 120 K/ps, with its pressure corrected to DFT's, to 45% of their starting temperature, and then to 300 K in a few ps. VASP, in r²SCAN+rVV10 without spin, then relaxed each glass's atoms and volume at 0 K. Springs kept the hot anions from pairing. So fast a quench leaves more disorder than a real glass has, and the composition may really crystallise or unmix.", "cell": "Number 2 of 6. One cell's values scatter about the glass's.", "atoms_in_the_cell": {"Al": 9, "B": 8, "N": 29, "O": 30, "Si": 24}, "structure": {"method": "A learned potential's quench, last relaxed in r²SCAN+rVV10 by our DFT code.", "cubic_cell_side_angstrom": 10.627, "positions_angstrom": {"Al": [[1.27, 8.61, 5.04], [5.57, 5.18, 7.36], [3.85, 7.83, 10.01], [9.76, 3.31, 6.39], [5.91, 5.3, 0.11], [5.45, 2.4, 1.64], [8.72, 4.29, 3.94], [8.04, 5.45, 7.67], [3.07, 6.16, 1.3]], "B": [[6.97, 7.93, 3.78], [3.84, 4.36, 3.11], [5.8, 0.62, 5.39], [3.41, 5.28, 8.96], [9.38, 7.38, 4.14], [6.38, 9.42, 9.95], [7.15, 6.34, 5.08], [4.6, 9.7, 8.28]], "N": [[1.52, 5.37, 6.55], [3.92, 5.86, 10.26], [7.05, 6.46, 1.13], [8.03, 7.51, 4.6], [5.74, 3.52, 6.56], [1.72, 10.29, 6.21], [7.05, 1.06, 6.02], [6.73, 4.99, 8.99], [6.82, 8.8, 2.61], [9.52, 6.2, 10.58], [9.54, 7.14, 2.71], [4.41, 3.02, 3.1], [3.39, 9.04, 8.75], [5.7, 10.29, 9.06], [9.04, 4.5, 2.12], [10.5, 7.41, 5.1], [1.42, 1.75, 4.3], [3.97, 5.9, 7.78], [0.71, 2.58, 6.93], [7.66, 9.15, 10.58], [1.47, 8.52, 3.14], [4.39, 1.58, 0.25], [4.23, 5.66, 2.6], [2.49, 7.9, 6.23], [10.24, 2.07, 1.6], [8.27, 3.48, 7.52], [1.27, 6.31, 1.47], [9.67, 6.14, 7.61], [8.53, 2.74, 4.99]], "O": [[2.5, 4.23, 3.61], [9.74, 8.47, 8.95], [4.28, 1.76, 8.15], [8.71, 3.27, 10.26], [10.41, 8.67, 0.82], [9.97, 0.64, 5.67], [8.32, 0.16, 3.7], [0.55, 0.01, 2.14], [6.61, 2.12, 9.28], [5.94, 7.12, 4.35], [6.85, 6.17, 6.54], [6.07, 3.77, 0.82], [4.01, 8.28, 3.49], [9.74, 0.19, 10.22], [1.66, 0.76, 10.59], [0.47, 4.05, 0.17], [7.32, 5.13, 4.46], [3.22, 7.98, 1.06], [3.33, 10.37, 1.94], [9.89, 4.8, 5.34], [4.62, 1.32, 5.53], [5.53, 8.39, 10.58], [6.45, 1.0, 2.06], [1.03, 6.47, 9.39], [3.92, 5.98, 5.19], [5.84, 10.35, 4.37], [2.25, 2.03, 2.05], [3.11, 3.22, 6.31], [2.54, 4.19, 8.75], [4.5, 9.83, 6.91]], "Si": [[7.53, 3.42, 9.18], [4.46, 2.44, 6.68], [10.09, 6.89, 9.05], [9.36, 9.24, 10.33], [6.83, 8.1, 1.07], [8.51, 1.0, 5.05], [2.95, 8.88, 2.43], [0.92, 1.13, 5.93], [0.41, 7.69, 2.07], [0.18, 0.7, 0.66], [0.73, 1.49, 2.77], [2.8, 2.63, 3.58], [2.99, 0.97, 0.89], [6.82, 10.46, 3.08], [0.54, 5.66, 0.14], [2.88, 9.31, 7.03], [2.95, 6.32, 6.46], [1.9, 3.82, 7.23], [9.7, 3.51, 0.9], [7.22, 2.79, 6.28], [10.62, 6.08, 6.14], [4.42, 6.76, 3.87], [8.69, 6.09, 1.51], [5.22, 1.31, 9.41]]}}, "density": {"method": "The volume that VASP's r²SCAN+rVV10 gave after the learned potential's quench.", "known_error": "It was 4% from the measured density (root mean square) in 45 oxide glasses and dense films.", "g_per_cm3": 2.61}, "thermal_conductivity": {"method": "Calculated by the harmonic theory of Allen and Feldman, in r²SCAN+rVV10 without spin, by our plane-wave PAW DFT code. That relaxed the cell's atoms again at its volume, to 0.003 eV/Å, and found its force constants by perturbation theory, at 500 eV and Γ. They were interpolated to 4×4×4 wavevectors, with the long-ranged forces of the Born charges. A mode's diffusivity sums its couplings to the others by the heat flux, and we gave that sum's delta function a Gaussian's standard deviation of 1.8 meV, which is four spacings of the lower half of the modes. The modes have Bose–Einstein statistics, and the structure is frozen at every temperature. Anharmonicity, the long free paths of sound waves, any electrons' heat and a film's interfaces are left out.", "known_error": "It usually reads low, and it failed its check on films. For about 55 bulk oxide glasses at room temperature, it gave a median 0.8 of the measured value, and 0.65 to 1.1 for eight in ten. About a quarter of those were measured as diffusivities, which we multiplied by our own heat capacities. For 19 oxide and nitride films the median was 0.8 too, but that range was 0.5 to 1.6, and it predicted the changes between one laboratory's films no better than assuming none. In–Zn and In–Ga–Zn oxides read 0.45 to 0.75, and no oxide of Hf or Zr could be checked. Other temperatures are nearly unchecked, and the cold values can be much lower still, as Si₃N₄'s was at 100 K.", "at_300_k_w_per_m_k": 1.02, "along_x_y_and_z_at_300_k_w_per_m_k": [1.1, 0.996, 0.965], "by_temperature_w_per_m_k": {"100 K": 0.405, "150 K": 0.628, "200 K": 0.796, "250 K": 0.923, "300 K": 1.02, "400 K": 1.15, "500 K": 1.23, "600 K": 1.29}}, "dielectric_response": {"method": "Perturbation theory in r²SCAN+rVV10 by our DFT code, on a shifted 2×2×2 mesh, with the ions' part from the harmonic modes at Γ. One soft mode can dominate that part in a cell.", "known_error": "These weren't themselves checked against measurements. In 356 oxide cells both constants were a median 2% above those of a method in VASP, whose static constant erred by about 25% against measured oxides. That one was 1.6 to 1.8 times too high for five of nine films with much La or Zr, and only 0.4 to 0.6 of the four highest measured constants, those of Nb₂O₅, SrTa₂O₆, LaLuO₃ and a bismuth borate.", "electronic_dielectric_constant": 3.05, "static_dielectric_constant": 6.13, "mean_born_charges_e": {"Al": 2.64, "B": 2.03, "N": -2.13, "O": -1.79, "Si": 3.15}}, "run_times": ["r²SCAN+rVV10 relaxation, perturbation theory with a field and Allen–Feldman sums in our DFT code (100 atoms): 405 s on 16 vCPUs (AMD EPYC)."]}